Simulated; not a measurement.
{"formula": "MgZnTeSe", "space_group": "R3m", "property": "large polarons", "method": {"name": "r²SCAN+rVV10, by Fröhlich's model and Feynman's solution of it, from the band masses, the Born charges and the vibrations at Γ, with the response to a field in r²SCAN", "program": "dft", "known_error": "In our tests on six simple semiconductors and halides, the electrons' coupling lay within 20% of the value that follows from measurements in five (listed by Devreese, arXiv:cond-mat/0004497) and was half of it in CuCl (whose measured phonon we took from memory), and holes, edges of d or f bands and compounds of Pb, Bi or Po weren't tested."}, "notes": ["Spin–orbit coupling is left out. Where an edge is made of the levels of Te or Se, other than s levels, it can change that carrier's mass severalfold, and the other values change with the mass.", "Masses are in electron masses, at the polar phonons' energy from each band edge, and α is the Fröhlich coupling. The model leaves out short-range forces, which can trap a carrier whatever its α.", "The remaining notes are on the crystal's structure and ground state.", "The gap in r²SCAN+rVV10 is typically 20 to 30% too narrow, by our tests.", "With spin–orbit coupling a gap in r²SCAN+rVV10 is usually too narrow, so it needn't be nearer the real one than the gap without."], "structure": {"cell": {"a": 4.263, "c": 20.817}, "sites": [["Mg", "3a", 0, 0, 0], ["Zn", "3a", 0, 0, 0.4881], ["Te", "3a", 0, 0, 0.8654], ["Se", "3a", 0, 0, 0.37]], "relaxed_in": "r²SCAN+rVV10", "starting_structure": "a calculated one, made by putting other elements into a structure from the Materials Project or the Crystallography Open Database and relaxing it with the learned potential PET-OMat"}, "values": {"electron_frohlich_coupling": 0.424, "electron_polaron_binding_meV": 14, "electron_polaron_mass_m_e": 0.17, "hole_frohlich_coupling": 0.85, "hole_polaron_binding_meV": 29, "hole_polaron_mass_m_e": 0.71, "mean_longitudinal_polar_phonon_meV": 33}, "ground_state": {"method": "r²SCAN+rVV10", "program": "dft", "energy_above_hull_meV_per_atom": 38, "magnetic_order": "none"}, "notes_on_the_results": {"notes": ["ε∞ is 5.83 and ε₀ is 8.39, and 1/ε∞ − 1/ε₀, as a mean over directions, is 0.0526. The longitudinal polar modes that screen most lie between 24 and 38 meV.", "Electrons, at Γ: the conductivity mass is 0.16, and α uses ⟨√m⟩² = 0.16. Summed over the polar modes, α is 0.42, and with a mean phonon of 33 meV the length √(ħ/2mω) is 27.1 Å. The polaron is bound by 14.1 meV, and its mass is 0.17.", "Holes, at Γ: the conductivity mass is 0.59, and α uses ⟨√m⟩² = 0.61, over 2 bands. Summed over the polar modes, α is 0.85, and with a mean phonon of 33 meV the length √(ħ/2mω) is 13.7 Å. The polaron is bound by 28.6 meV, and its mass is 0.71. With the band's anisotropy, the coupling is taken to add to the polaron's mass as α = 1.01 would in a round band. By direction and band, the masses run from about 0.12 to 7.2 or more, so one mass stands for them only roughly."]}, "run_times": {"this_property": ["r²SCAN+rVV10 finite-difference Γ-point phonons with their ground state (4 atoms, 196 k-points): 20 s on 16 vCPUs (AMD EPYC).", "r²SCAN DFPT permittivity and Born charges with their ground state (4 atoms, 196 k-points, further k-points of its own for the field's response): 57 s on 4 vCPUs (Intel Xeon Platinum 8488C).", "r²SCAN+rVV10 single point with band energies (4 atoms, 108 k-points, bands at 56 k-points): 11 s on 4 vCPUs (AMD EPYC).", "Together these used 9.9 vCPU-minutes."]}}